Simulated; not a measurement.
{"formula": "Yb2Cu3(TeO3)4Cl4", "space_group": "P-1", "property": "relaxed structure and formation energy", "method": {"name": "r²SCAN+rVV10", "program": "dft", "known_error": "On layered crystals in our tests, it missed measured formation enthalpies by 0.08 eV per atom and volumes by 1.9% on average."}, "notes": ["The values with spin–orbit coupling rest on a further run, with no atom moved and the spins started along c. All the others leave it out.", "The hull is built from a list of measured and predicted phases of these elements, in the same method. Most of those were relaxed by a learned potential and then loosely by DFT, which in a few left the potential's cell as it was.", "In our tests the cohesive energies of 22 transition metals missed by 0.4 eV per atom on average, and a compound carries its elements' errors in proportion.", "A label such as Cu1 counts that element's sites, in the structure's order.", "Our list of phases has no other structure of this formula, so none was compared.", "Its gap is called direct or indirect in the zone of the magnetic cell, which is twice as large as the crystal's primitive cell and folds its bands.", "Beside the open 4f shell of trivalent Ce, Eu or Yb, the gap in r²SCAN+rVV10 usually opens at the 4f levels, and was 4 to 8 times too narrow in our tests on five oxides.", "r²SCAN+rVV10 can choose the wrong magnetic order, or give one to a crystal that really has none."], "caution": "Some of these results are doubtful; see the notes after them.", "values": {"formation_energy_eV_per_atom": -1.585, "energy_above_hull_meV_per_atom": 0, "cohesive_energy_eV_per_atom": 4.24, "band_gap_eV": 0.4, "gap_is_direct": true, "least_direct_gap_eV": 0.4, "density_g_per_cm3": 5.91, "volume_Å3_per_atom": 15.53, "magnetic_order": "antiferromagnetic", "kind_of_order_is_decided_in_this_method": true, "net_moment_μB_per_formula_unit": 0.0, "formation_energy_with_spin_orbit_eV_per_atom": -1.585, "band_gap_with_spin_orbit_eV": 0.44, "dimensions_of_bonding": 2, "is_polar": false, "nearest_neighbours_Å": {"Te–O": 1.89, "Cu–O": 1.92, "Yb–O": 2.25, "Cu–Cl": 2.26}, "neighbours": {"Yb": "8 O at 2.25 to 2.58 Å", "Cu1": "6 O (2 at 1.93, 2 at 2.04 and 2 at 2.43 Å) [CuO₆ octahedron, uneven bonds, angles 72 to 108°]", "Cu2": "3 O (1 at 1.92, 1 at 1.97 and 1 at 2.47 Å, the nearest two 89° apart) and 3 Cl (1 at 2.26, 1 at 2.28 and 1 at 3.10 Å)", "Te1 and Te2": "3 O at 1.89 to 1.95 Å [TeO₃ trigonal pyramid]", "Cl1": "2 Cu at 2.26 and 3.10 Å (104° apart)", "Cl2": "1 Cu at 2.28 Å", "O1 and O6": "1 Te at 1.89 Å, 1 Cu at 1.92 to 1.93 Å (Te–O–Cu 119 to 126°) and 1 Yb at 2.27 to 2.42 Å", "O2 and O5": "1 Te at 1.89 to 1.90 Å and 2 Yb at 2.26 to 2.39 Å", "O3": "1 Te at 1.95 Å, 2 Cu at 1.97 and 2.04 Å and 1 Yb at 2.58 Å", "O4": "1 Te at 1.89 Å, 1 Yb at 2.25 Å and 2 Cu at 2.43 and 2.47 Å"}, "shortest_distances_of_other_pairs_Å": {"Cu–Te": 3.18, "Yb–Cu": 3.44, "Cu–Cu": 3.61, "Yb–Yb": 3.8}, "lowest_mixture_of_other_formulas": [{"formula": "Yb3Cu3(TeO3)4Cl6", "space_group": "P2/c", "share_of_atoms": 0.517, "formation_energy_eV_per_atom": -1.758, "structure_is_from": "the Materials Project"}, {"formula": "Cu4Te5O12Cl4", "space_group": "P4/n", "share_of_atoms": 0.308, "formation_energy_eV_per_atom": -1.015, "structure_is_from": "the Materials Project"}, {"formula": "Yb2TeO6", "space_group": "P321", "share_of_atoms": 0.083, "formation_energy_eV_per_atom": -2.596, "structure_is_from": "the Materials Project"}, {"formula": "Yb2Te5O13", "space_group": "P-1", "share_of_atoms": 0.061, "formation_energy_eV_per_atom": -1.799, "structure_is_from": "the Materials Project"}, {"formula": "CuO", "space_group": "C2/c", "share_of_atoms": 0.031, "formation_energy_eV_per_atom": -0.803, "structure_is_from": "the Materials Project"}], "energy_above_that_mixture_meV_per_atom": -12}, "structure": {"cell": {"a": 5.436, "b": 8.087, "c": 9.126, "alpha": 82.49, "beta": 91.35, "gamma": 77.77}, "sites": [["Yb", "2i", 0.3064, 0.3294, 0.0082], ["Cu", "1a", 0, 0, 0], ["Cu", "2i", 0.3976, 0.0929, 0.7023], ["Te", "2i", 0.1773, 0.6773, 0.2477], ["Te", "2i", 0.1942, 0.7357, 0.7443], ["Cl", "2i", 0.2413, 0.9597, 0.4177], ["Cl", "2i", 0.271, 0.3535, 0.5625], ["O", "2i", 0.03, 0.1816, 0.1129], ["O", "2i", 0.0665, 0.5223, 0.1355], ["O", "2i", 0.1225, 0.1538, 0.8344], ["O", "2i", 0.3664, 0.7927, 0.115], ["O", "2i", 0.4085, 0.551, 0.8637], ["O", "2i", 0.4407, 0.8581, 0.7892]], "relaxed_in": "r²SCAN+rVV10", "before_relaxation": {"source": "a calculated one from the Materials Project", "space_group": "P-1", "cell": {"a": 5.569, "b": 8.122, "c": 9.725, "alpha": 80, "beta": 88.06, "gamma": 75.12}, "sites": [["Yb", "2i", 0.3105, 0.3295, 0.0099], ["Cu", "1a", 0, 0, 0], ["Cu", "2i", 0.3964, 0.0964, 0.699], ["Te", "2i", 0.172, 0.6633, 0.2353], ["Te", "2i", 0.1981, 0.7427, 0.7559], ["Cl", "2i", 0.2533, 0.9547, 0.4187], ["Cl", "2i", 0.2786, 0.3562, 0.5748], ["O", "2i", 0.0297, 0.1747, 0.1054], ["O", "2i", 0.0526, 0.5197, 0.1373], ["O", "2i", 0.1318, 0.1453, 0.821], ["O", "2i", 0.3249, 0.8052, 0.1015], ["O", "2i", 0.4261, 0.551, 0.8585], ["O", "2i", 0.4468, 0.864, 0.7806]]}}, "notes_on_the_results": {"notes": ["DFT reaches this structure both by itself and after a learned potential has taken the relaxation's first steps. No distortion of lower symmetry was looked for, except any that an order of spins or orbitals brings, so the crystal may be unstable against one.", "Through its 8 O, Yb shares edges with 2 Yb, 2 Cu and 2 Te, and corners with 2 Cu and 4 Te. Through its 6 O, Cu1 shares edges with 2 Yb and 2 Te, and corners with 2 Yb, 4 Cu (Cu–O–Cu 113 to 129°) and 2 Te. Through its 3 Cl and 3 O, Cu2 shares edges with 1 Yb and 1 Cu, and corners with 1 Yb, 2 Cu (Cu–O–Cu 113 to 129°) and 3 Te. Through its 3 O, Te1 shares edges with 1 Yb and 1 Cu, and corners with 2 Yb and 2 Cu. Through its 3 O, Te2 shares an edge with 1 Yb, and corners with 2 Yb and 2 Cu.", "The strongest bonds, judged by their lengths, form layers, and the shortest contact between those is Cl–Cl at 3.05 Å.", "The formation energy is relative to fcc Yb, fcc Cu, trigonal Te, Cl₂ molecules and O₂ molecules.", "r²SCAN binds trivalent Yb too weakly, by about 0.6 eV for each Yb atom beyond its usual error, and divalent YbCl₂ by 0.4, in our tests against measurement. It also puts Yb's filled 4f levels too high, which narrows the gap of a compound of divalent Yb or closes it. r²SCAN binds monovalent Cu in oxides too weakly against divalent Cu and the metal, by about 0.1 eV for each Cu atom in our test against measurement. So it makes Cu₂O unstable against CuO and Cu, though the real one is stable. r²SCAN binds monovalent Cu in halides too weakly against divalent Cu and the metal, by 0.3 to 0.5 eV for each Cu atom in our tests against measurement. So it makes the real CuCl, CuBr and CuI unstable, and halides with less Cu too stable.", "Spin–orbit coupling changes the gap by at most a third, and on average narrows the direct gaps by under a third of the least one, so the bands are taken not to be inverted by it. Its band edges weren't searched for again with spin–orbit coupling, so its gap with that may be too wide."]}, "run_times": {"relaxation_and_ground_state": ["The learned potential PET-MAD, first guess at the structure, which DFT may not use (25 atoms): 23 s on 4 vCPUs (AMD EPYC).", "r²SCAN+rVV10 single point, 54 runs: from 36 s (25 atoms, 60 k-points, light settings) to 2.4 h (50 atoms, 36 k-points, spin-polarised, light settings) on 16 vCPUs, summing to 7.0 h.", "r²SCAN+rVV10 relaxation, 10 runs (spin-polarised): from 2.4 min (25 atoms, 30 k-points, 2 steps) to 29 min (25 atoms, 96 k-points, 15 steps) on 16 vCPUs (AMD EPYC), summing to 2.0 h.", "r²SCAN+rVV10 single point with band energies, 3 runs (50 atoms, spin-polarised): from 6.0 min (18 k-points, bands at 12 k-points) to 9.3 min (48 k-points, bands at 107 k-points) on 16 vCPUs (AMD EPYC), summing to 22 min.", "r²SCAN+rVV10+SOC single point with band energies, with its SCF unconverged (50 atoms, 18 k-points, bands at 12 k-points): 81 min on 16 vCPUs (AMD EPYC).", "r²SCAN+rVV10+SOC single point with band energies (50 atoms, 18 k-points, bands at 12 k-points): 1.8 h on 32 vCPUs (Intel Xeon).", "Together these used 228 vCPU-hours."]}}